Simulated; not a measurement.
{"formula": "NaBr", "space_group": "Fm-3m", "property": "lattice thermal conductivity", "of": {"temperature_K": 600}, "method": {"name": "the phonons' Boltzmann equation with three-phonon, four-phonon and isotope scattering, and wave-like tunnelling between branches, on forces from r²SCAN+rVV10", "program": "The DFT code, phono3py 4.13 and FourPhonon 1.3, with our own scripts for the force constants", "known_error": "In our tests near 300 K, some in PBEsol, crystals that were too anharmonic for this method or had imaginary modes came out at 0.3 to 4 times the measured value."}, "notes": ["Wavevectors q are in the reciprocal axes of the conventional cell.", "The remaining notes are on the crystal's structure and ground state.", "The gap of a halide in r²SCAN+rVV10 is typically 25 to 35% too narrow, by our tests."], "caution": "Some of these results are doubtful; see the notes after them.", "structure": {"cell": {"a": 5.897}, "sites": [["Na", "4a", 0, 0, 0], ["Br", "4b", 0.5, 0.5, 0.5]], "relaxed_in": "r²SCAN+rVV10", "starting_structure": "a measured one from the Crystallography Open Database"}, "values": {"conductivity_W_per_m_K": null}, "measured": ["The measured thermal conductivity of the lattice is 2.8 W/(m K), at 300 K (quoted by Toher et al., arXiv:1407.7789, 2014).", "Defects scatter too, so a real sample's value tends to lie below a perfect crystal's."], "ground_state": {"method": "r²SCAN+rVV10", "program": "dft", "energy_above_hull_meV_per_atom": 0, "magnetic_order": "none"}, "notes_on_the_results": {"notes": ["The conductivity isn't settled, since in displacements as large as thermal motion's at 600 K the cubic forces are 39.1% of the harmonic ones, and we trust force constants of the lattice at rest only up to 30%. The fitted force constants give no imaginary phonon.", "Its phonons' widths are on average 14.9% of their frequencies, where we trust this perturbation theory only up to 8%. Without four-phonon scattering, whose calculated rates are unsure once they are so high, the mean width would be 4.4%. The solution itself came to 1.54 W/(m K), as a mean over directions. That and the figures below may be far off, and count as no values. In our tests, crystals that were too anharmonic mostly came out at 0.4 to 0.9 times their measured conductivities, but CuI at 4 times. The force constants were fitted to the forces in 72 randomly displaced supercells, with Born charges found by perturbation theory with r²SCAN.", "The heat capacity is 1.60 MJ/(m³ K). In displacements as large as classical thermal motion's, the cubic forces are 39% of the harmonic ones. The strongest bonds set that figure, which says little of a loosely held atom. Over all the modes, most of which carry little heat, the phonons' widths are on average 14.9% of their frequencies, and would be 4.4% without four-phonon scattering. Four-phonon collisions make 38% of the scattering of those that carry the heat.", "Half of the heat is carried by phonons below 47 cm⁻¹, and nine tenths below 86, in a spectrum that reaches 214 and whose widest gap runs from 112 to 136. Half is carried by free paths of over 7.4 nm, in modes that hold 2.6% of the heat capacity. Half is carried by phonons that are faster than 1.8 km/s, and half by those that live longer than 4.4 ps. These medians follow whichever modes still carry the heat, so more scattering can raise them.", "By frequency, in steps of 10 cm⁻¹ from zero, the shares of the heat are 7, 15, 10, 9, 12, 11, 12, 9, 5 and 4%, with 4% above 100. By branch, counted from the lowest at each wavevector, they are 44, 29, 24, 0, 1 and 2%.", "These are the 8 modes with the largest shares of the heat on this mesh of 9,261 wavevectors, each with its number of equivalent wavevectors, its frequency, speed and lifetime, and their joint share: branch 3 at q = (1/21, 1/21, 1/21), ×8, 16 cm⁻¹, 3.4 km/s, 70 ps, 7.2%; branch 1 at q = (2/21, 2/21, 0), ×12, 14 cm⁻¹, 1.8 km/s, 110 ps, 3.7%; branch 1 at q = (2/21, 0, 0), ×6, 10 cm⁻¹, 1.8 km/s, 190 ps, 3.6%; branch 2 at q = (2/21, 0, 0), ×6, 10 cm⁻¹, 1.8 km/s, 190 ps, 3.6%; branch 1 at q = (4/21, 2/21, 0), ×24, 21 cm⁻¹, 1.7 km/s, 52 ps, 2.6%; branch 1 at q = (2/7, 2/21, 0), ×24, 30 cm⁻¹, 1.6 km/s, 30 ps, 1.3%; branch 3 at q = (2/21, 2/21, 2/21), ×8, 31 cm⁻¹, 3.3 km/s, 18 ps, 1.2%; branch 1 at q = (2/7, 4/21, 0), ×24, 34 cm⁻¹, 1.7 km/s, 23 ps, 1.1%. The modes nearest Γ also stand for the longer waves that the mesh misses, so their shares, and those of the lowest frequencies, depend on the mesh. The four-phonon rates are sampled at random, so the lifetime and share of a mode that is scattered mostly that way can be far off.", "It would be 76% higher without four-phonon scattering, the same with one isotope of each element, and 1% lower by relaxation times, which treat every collision as resisting the flow. Tunnelling between modes gives 7% of it, or 0.11 W/(m K), which is left out of the shares of the heat above. Our own correction for the longest sound waves, which phono3py's mesh samples poorly, gives 7% of the conductivity. In grains of 100 nm, whose walls scatter every phonon, it is 1.21 W/(m K), or 79% as much. Of the heat in those grains, tunnelling aside, half is carried below 56 cm⁻¹ and nine tenths below 92, and the lowest three branches carry 97%. Tunnelling isn't calculated again for the mean values without four-phonon scattering, with one isotope of each element and in grains, but is held at 0.11 W/(m K).", "By the fitted force constants, the lowest optical mode at Γ is 149 cm⁻¹, with 78% of its kinetic energy on Na and 22% on Br; and the lowest mode of the waves that double the cell, at X, is 58 cm⁻¹, moving the atoms mostly across the wavevector, with 78% of its kinetic energy on Br and 22% on Na.", "At 600 K its phonons are strongly damped. Heat then also shifts their frequencies, which is left out, and can change the value by a third or more.", "A separate calculation of its harmonic spectrum, by frozen waves, found no imaginary mode at its own wavevectors."]}, "run_times": {"this_property": ["Drawing of randomly displaced supercells: 1 s on 4 vCPUs (Intel Xeon).", "r²SCAN+rVV10 single point, 64 runs: from 7 s (18 atoms, 6 k-points) to 17 s (28 atoms, 9 k-points) on 4 vCPUs (AMD EPYC), summing to 11 min.", "r²SCAN+rVV10 single point, 12 runs: from 6 s to 9 s (both of those: 30 atoms, 2×2×2 k-mesh) on 16 vCPUs (AMD EPYC), summing to 92 s.", "r²SCAN DFPT permittivity and Born charges with their ground state (2 atoms, 6×6×6 k-mesh, further k-points of its own for the field's response): 6 s on 4 vCPUs (AMD EPYC).", "phono3py and FourPhonon, phonon Boltzmann transport with three-phonon scattering and randomly sampled four-phonon processes, after a fit of force constants to given forces (2 atoms, 9,261 three-phonon q-points): 2.7 min on 16 vCPUs (Intel Xeon).", "Together these used 1.9 vCPU-hours."]}}